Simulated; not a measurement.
{"formula": "C17H16O3", "space_group": "P2_1", "property": "band gap", "method": {"name": "HSE06, without phonons or spin–orbit coupling, but for the values that name the coupling", "program": "dft", "known_error": ""}, "notes": ["HSE06's band edges were sought on its k-mesh, at points where the ground state's bands lie at or near their edges, and where its own levels pointed to a narrower gap. So a place that symmetry doesn't fix is usually taken from those bands, and is only rough.", "Coordinates of k are in the reciprocal axes of the conventional cell."], "values": {"band_gap_eV": 3.09, "gap_type": "indirect", "valence_top_at": "near k = (0.5, 0.3, −0.5)", "conduction_bottom_at": "zone-boundary point k = (0, 0, 0.5)", "least_direct_gap_eV": 3.15, "least_direct_gap_at": "zone-boundary point k = (0, 0, 0.5)", "band_gap_with_spin_orbit_eV": 3.09}, "structure": {"cell": {"a": 7.557, "b": 5.487, "c": 15.645, "beta": 91.38}, "sites": [["C", "2a", 0.1166, 0, 0.0945], ["C", "2a", 0.1416, 0.4121, 0.5491], ["C", "2a", 0.1554, 0.9582, 0.0095], ["C", "2a", 0.17, 0.8374, 0.1579], ["C", "2a", 0.1809, 0.0064, 0.7327], ["C", "2a", 0.1913, 0.2101, 0.5986], ["C", "2a", 0.1922, 0.4278, 0.4652], ["C", "2a", 0.251, 0.7506, 0.987], ["C", "2a", 0.2649, 0.628, 0.1361], ["C", "2a", 0.2867, 0.4488, 0.2829], ["C", "2a", 0.2934, 0.2431, 0.428], ["C", "2a", 0.2938, 0.025, 0.5632], ["C", "2a", 0.3057, 0.5861, 0.0501], ["C", "2a", 0.3235, 0.4498, 0.1992], ["C", "2a", 0.3435, 0.0437, 0.4789], ["C", "2a", 0.3516, 0.2498, 0.3385], ["C", "2a", 0.3621, 0.5011, 0.8763], ["H", "2a", 0.0432, 0.1618, 0.1114], ["H", "2a", 0.062, 0.554, 0.5773], ["H", "2a", 0.1102, 0.0828, 0.9598], ["H", "2a", 0.1174, 0.0388, 0.7933], ["H", "2a", 0.1398, 0.8747, 0.2239], ["H", "2a", 0.134, 0.8336, 0.7056], ["H", "2a", 0.1528, 0.588, 0.4293], ["H", "2a", 0.2063, 0.5914, 0.3097], ["H", "2a", 0.2807, 0.3454, 0.8941], ["H", "2a", 0.3244, -0.0003, 0.7425], ["H", "2a", 0.3327, 0.8667, 0.6004], ["H", "2a", 0.3791, 0.4235, 0.0342], ["H", "2a", 0.3729, 0.5117, 0.8072], ["H", "2a", 0.4025, 0.2999, 0.1758], ["H", "2a", 0.4233, 0.902, 0.4507], ["H", "2a", 0.4942, 0.4809, 0.9054], ["O", "2a", 0.1309, 0.207, 0.6791], ["O", "2a", 0.2823, 0.724, 0.9025], ["O", "2a", 0.4515, 0.0911, 0.3113]], "relaxed_in": "r²SCAN+rVV10", "starting_structure": "a measured one from the Crystallography Open Database"}, "ground_state": {"method": "r²SCAN+rVV10", "program": "dft", "energy_above_hull_meV_per_atom": 211, "band_gap_eV": 2.36, "magnetic_order": "none"}, "notes_on_the_results": {"notes": ["Spin–orbit coupling doesn't change the gap in r²SCAN on this structure, and so is taken not to change HSE06's."]}, "run_times": {"this_property": ["HSE06 single point with band energies (72 atoms, 18 k-points, bands at 7 k-points): 80 s on 32 vCPUs (Intel Xeon).", "r²SCAN single point, 2 runs (72 atoms): 19 s (18 k-points) and 22 s (72 k-points) on 16 vCPUs.", "r²SCAN single point with band energies, 3 runs (72 atoms, 18 k-points): from 9 s (bands at 9 k-points) to 39 s (bands at 45 k-points) on 16 vCPUs, summing to 60 s.", "r²SCAN+SOC single point with band energies (72 atoms, 18 k-points, with a search for the band edges over many further k-points): 2.3 min on 16 vCPUs (AMD EPYC).", "Together these used 1.8 vCPU-hours.", "Of these, the runs added for a study of the band edges with spin–orbit coupling (methods run: r²SCAN, r²SCAN+SOC) used 63 vCPU-minutes.", "A calculation may also rest on runs that weren't added for it."]}}